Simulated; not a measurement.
{"step": "HCOOH* → COOH* + H*", "covered_by": "CH2CHCHCH2*, 2 in the cell, or 1.8 a nm²", "face": "Mo(110)", "about": "Part of a network of reactions for the thermal atomic layer deposition of Mo on itself. The slab was cut from the crystal at rev-vdW-DF2's lattice (a = 3.149 Å), and is 6.7 Å thick, with its lowest 50% of atoms held. In rev-vdW-DF2's tests of this slab with Cl, CO and an adatom, a finer k-mesh than the energies' moved an energy of adsorption by up to 0.03 eV (1.5%), a wider cell (where the site was the same) by 0.02 eV (0.8%), and more held layers by 0.02 eV (0.9%), where the percentages are of those energies' mean size. ", "method": "Plane-wave PAW DFT in our DFT code. rev-vdW-DF2 made the structures and vibrations, from starts that learned potentials proposed, and r²SCAN+rVV10, optB88-vdW and RPBE are single points on those structures. optB88-vdW is close kin to rev-vdW-DF2, so their agreement shows little. RPBE has no dispersion, so it binds large fragments too weakly, to the slab and to each other. A star marks what is adsorbed. Energies are electronic, with no zero-point energy unless they say so. PET-MAD ran with D3 dispersion. The slab is Mo64, with its lowest 32 atoms held, in a cell of 1.12 nm² by 22.5 Å, with a dipole correction. Its k-mesh is 2×2 shifted for structures and 3×3 for energies, which are extrapolated from a Gaussian smearing of 0.2 eV. Each energy had a search for lower electronic states. rev-vdW-DF2's also tested for a magnet, and the other methods have spin only where it found one. In a bond or a structure the slab's atoms are marked (s) and the layer's (l), and z is from the slab's highest atom under the layer alone. Atoms count as bonded within 1.22 times the sum of their covalent radii plus 0.1 Å, and hollows of different stacking aren't told apart. Wavenumbers are with the slab held still, so by the reduced mass the stretch of a bond to one of its atoms is too low, by up to about half where that atom is much the lighter. The layer is held still too, so the stretch of a heavy atom's bond to one of its light atoms can be several times too low. The layer's copies are spectators, and whatever the equation names is added to them. Every structure has that same count, which stay whole on the slab but are arranged anew, and its energy is taken against the layer alone, as its own search arranged it, which needn't be the lowest way. What is added can squeeze the spectators into the rest of a small cell, which can cost more than on a wide face at this coverage. Only a metal atom that is added, bare or in a complex, may bond to spectators, and not if one of its ligands is their like. Any other bond to one counts as another species, and so as another step. Whether such a layer would form, or last at a process's temperature, isn't tested here. Each reactant and product is at its lowest found, in a cell of its own with the whole layer.", "the_layer_alone_in_rev-vdW-DF2": {"copies_by_their_bonds": {"C to 2 Mo (×4); H to 1 Mo": 1, "C to 1 Mo; C to 2 Mo (×2); C to 3 Mo; H to 1 Mo (×2)": 1}}, "search": "The learned potential PET-MAD began 18 scans and 40 guesses with the bonds half made, tried tops in 64 further arrangements of the spectators, and refined the lowest. DFT tried 3 of its lowest paths, and a lower one may exist. Moves between sites, of the spectators too, are taken to be faster than the step.", "known_errors": ["Against 15 barriers of small molecules on Ru, Rh, Ir and NiAl, derived from measurements (three are those of functionals that match molecular beams, one of them RPBE), the mean absolute error was 0.41 eV (46% of the mean size) in rev-vdW-DF2, 0.50 (55%) in r²SCAN+rVV10, 0.35 (39%) in optB88-vdW and 0.16 (18%) in RPBE. On average rev-vdW-DF2 put the 7 from the gas 0.56 eV (77%) too low, the 5 splittings on the surface 0.29 eV (31%) too low and the 3 recombinations 0.28 eV (22%) too high. In rev-vdW-DF2, 29 differences between them of over 0.2 eV (0.87 on average) were 58% off, and 86% had the right sign. So rev-vdW-DF2 missed our pass mark (0.2 eV and 25%, with differences under 50% off and 85% right in sign). RPBE met it. Trends between faces are barely tested. No measured case had a halogen, a precursor or a large ligand, or was on Mo or a silicide.", "That check is of clean faces. Among spectators only two values were checked, water's binding among O on Ru and CO's barrier to burning among O on Rh (with 0.44 of a layer, against the measured 0.5), and the mean absolute error was 0.18 eV (20% of the mean size) in rev-vdW-DF2, 0.33 (37%) in r²SCAN+rVV10, 0.18 (21%) in optB88-vdW and 0.27 (30%) in RPBE. These are too few for a pass.", "A lower arrangement may exist. A fragment that is no step's reactant has seldom had such a start.", "Of 161 random states and tops on covered faces, a search twice as long from another seed found one lower by over 0.1 eV for 29 (18%), by 1.12 eV at most, and only a higher one for 25. It found one for 1 of the 2 that had none.", "In 14 random cases with no spin in the narrower cells, VASP's r²SCAN+rVV10 gave the saddles' heights over their two ends within 0.008 eV of this program's on average (1.0% of their mean size), and 0.04 eV at worst."], "outcome": "The top is a saddle that was converged on DFT's forces, with a negative curvature along its mode. DFT relaxations from its two sides gave the structures before and after it. Those could stop at 0.05 eV/Å, so either may be a shelf and no true minimum.", "top_above_the_reactants_eV": {"covered": {"rev-vdW-DF2": 0.33, "r²SCAN+rVV10": 0.3, "optB88-vdW": 0.43, "RPBE": 0.19, "range": "0.24 eV, 77% of their mean size (0.13 eV without RPBE)"}, "clean": {"rev-vdW-DF2": 0.42, "r²SCAN+rVV10": 0.41, "optB88-vdW": 0.49, "RPBE": 0.29}}, "top_above_the_free_molecule_eV": {"covered": {"rev-vdW-DF2": -1.3, "r²SCAN+rVV10": -1.56, "optB88-vdW": -1.26, "RPBE": -0.34, "range": "1.22 eV, 109% of their mean size (0.30 eV without RPBE)", "signs": "agree"}, "clean": {"rev-vdW-DF2": -1.27, "r²SCAN+rVV10": -1.53, "optB88-vdW": -1.23, "RPBE": -0.38}}, "top_above_the_products_eV": {"covered": {"rev-vdW-DF2": 1.0, "r²SCAN+rVV10": 1.1, "optB88-vdW": 1.01, "RPBE": 0.86, "range": "0.24 eV, 24% of their mean size (0.10 eV without RPBE)"}, "clean": {"rev-vdW-DF2": 0.84, "r²SCAN+rVV10": 0.94, "optB88-vdW": 0.83, "RPBE": 0.79}}, "reaction_energy_eV": {"covered": {"rev-vdW-DF2": -0.67, "r²SCAN+rVV10": -0.8, "optB88-vdW": -0.57, "RPBE": -0.67, "range": "0.23 eV, 34% of their mean size (0.23 eV without RPBE)", "signs": "agree"}, "clean": {"rev-vdW-DF2": -0.42, "r²SCAN+rVV10": -0.53, "optB88-vdW": -0.34, "RPBE": -0.51}}, "rise_of_the_top_from_the_clean_face_eV": {"rev-vdW-DF2": -0.03, "r²SCAN+rVV10": -0.04, "optB88-vdW": -0.03, "RPBE": 0.04, "range": "0.08 eV, of values near zero (0.01 eV without RPBE)", "signs": "differ, but only by RPBE's"}, "rates": {"about": "By transition-state theory, at kT/h over the highest in free energy of the top and the two sides, with no tunnelling, diffusion or count of equivalent paths. Where two fragments meet, a constant is per site, and is to be multiplied by both coverages. The adsorbate's atoms vibrate harmonically on a rigid slab, with imaginary modes and those under 50 cm⁻¹ raised to that, which understates the entropy of what is loosely bound. They leave out the layer's own vibrations and the entropy of its arrangements.", "°C": [200, 300, 400], "forward": {"rev-vdW-DF2_zero_point_change_to_the_top_eV": -0.14, "rev-vdW-DF2_prefactor_over_the_top_at_300_°C_per_s": "2.1e+13", "log10_rate_constant_per_s": {"rev-vdW-DF2": [11.3, 11.7, 12.0], "r²SCAN+rVV10": [11.6, 11.9, 12.2], "optB88-vdW": [10.2, 10.8, 11.2], "RPBE": [12.7, 12.9, 13.0], "range": [2.5, 2.1, 1.8], "range_without_RPBE": [1.4, 1.1, 1.0]}}, "backward": {"rev-vdW-DF2_zero_point_change_to_the_top_eV": -0.01, "rev-vdW-DF2_prefactor_over_the_top_at_300_°C_per_s": "1.4e+13", "log10_rate_constant_per_s": {"rev-vdW-DF2": [2.5, 4.4, 5.8], "r²SCAN+rVV10": [1.4, 3.5, 5.0], "optB88-vdW": [2.4, 4.3, 5.7], "RPBE": [3.9, 5.6, 6.8], "range": [2.5, 2.1, 1.8], "range_without_RPBE": [1.1, 0.9, 0.8]}}, "from_the_gas": {"about": "Of an ideal gas that is trapped at every collision, and then either leaves or takes this step, on 15 sites a nm². It assumes a free way to where the path begins, which may be a ready hole in the layer, so the real chance may be orders of magnitude lower.", "collisions_per_site_and_s_at_10_Pa": [12000.0, 11000.0, 10000.0], "log10_chance_per_collision_if_the_way_in_is_free": {"rev-vdW-DF2": [0.0, 0.0, 0.0], "r²SCAN+rVV10": [0.0, 0.0, 0.0], "optB88-vdW": [0.0, 0.0, 0.0], "RPBE": [-0.2, -0.6, -0.9], "range": [0.2, 0.6, 0.9], "range_without_RPBE": [0.0, 0.0, 0.0]}}}, "in_rev-vdW-DF2": {"apart": {"HCOOH*": "O to 2 Mo; C to 1 Mo; O to 1 Mo", "H*": "H to 3 Mo", "COOH*": "O to 2 Mo; C to 3 Mo; O to 1 Mo"}, "along_the_path": {"before": {"eV_against_the_top_on_the_structures_mesh": -0.05, "parting_C2–H3_Å": 1.21, "bonded": "O to 2 Mo; C to 3 Mo; H to 1 Mo"}, "top": {"eV_against_the_top_on_the_structures_mesh": 0.0, "parting_C2–H3_Å": 1.43, "bonded": "O to 2 Mo; C to 2 Mo; H to 1 Mo"}, "after": {"eV_against_the_top_on_the_structures_mesh": -0.83, "parting_C2–H3_Å": 3.1, "bonded": "O to 2 Mo; C to 3 Mo; H to 3 Mo"}}, "at_the_top": {"bonds_to_the_slab_Å": {"O1–Mo(s)": [2.22, 2.23], "C2–Mo(s)": [2.15, 2.55], "H3–Mo(s)": [1.82]}, "own_bonds_Å": {"O1–C2": 1.36, "C2–O4": 1.38, "O4–H5": 0.98}, "bader_charge_e": -1.03, "bader_charges_e": {"O1": -1.13, "C2": 0.75, "H3": -0.13, "O4": -1.08, "H5": 0.56}, "work_function_eV": {"the_layer_alone": 3.87, "with_it": 3.68}, "wavenumbers_cm-1": "592i 98 149 223 241 339 368 493 629 821 969 1090 1276 1671 3542", "to_the_nearest_spectators_Å": ["H3–H(l) 2.95", "O1–H(l) 3.25"], "structure_Å": "O1 0.00 0.00 1.64; C2 1.35 0.14 1.63; H3 1.55 1.55 1.62; O4 1.95 -0.32 2.78; H5 1.23 -0.59 3.38; Mo(s) 0.25 -1.39 -0.09; Mo(s) -0.77 1.17 -0.08; Mo(s) 2.09 1.21 -0.09; H(l) 0.68 4.33 2.10; H(l) -3.04 -1.02 2.19"}}, "doubts": ["The barrier to getting through the layer from the gas has no estimate here, and may be what limits this step."], "run_times": ["a search for a fragment's layers with the learned potential PET-MAD (114 atoms): 840 s on 16 vCPUs (AMD EPYC).", "anneals by molecular dynamics, and relaxations with a learned potential, and not DFT (84 atoms): 120 s on one shared H100.", "relaxations with a learned potential, and not DFT (84 atoms): 2 s on one shared H100.", "rev-vdW-DF2 relaxation of a slab in our DFT code, 5 runs (84 atoms): 70 to 103 s each on 16 vCPUs (AMD EPYC).", "rev-vdW-DF2 single point on a slab in our DFT code, with a search for lower electronic states, 4 runs (84 to 89 atoms): 33 to 452 s each on 16 vCPUs (AMD EPYC, Intel Xeon).", "a search for a fragment's poses with the learned potential PET-MAD (69 atoms): 295 s on 16 vCPUs (AMD EPYC).", "a search for a step's saddles with the learned potential PET-MAD, 2 runs (69 to 89 atoms): 465 to 1,711 s each on 16 vCPUs (AMD EPYC, Intel Xeon).", "a search for a fragment's poses among spectators with the learned potential PET-MAD (89 atoms): 507 s on 16 vCPUs (AMD EPYC).", "rev-vdW-DF2 search for a saddle and its ends in our DFT code, with the learned potential PET-MAD choosing the steps (89 atoms): 786 s on 16 vCPUs (AMD EPYC).", "r²SCAN+rVV10 single point on a slab in our DFT code, with a search for lower electronic states, 2 runs (84 to 89 atoms): 135 to 206 s each on 16 vCPUs (AMD EPYC).", "optB88-vdW single point on a slab in our DFT code, with a search for lower electronic states, 2 runs (84 to 89 atoms): 70 to 98 s each on 16 vCPUs (AMD EPYC, Intel Xeon).", "RPBE single point on a slab in our DFT code, with a search for lower electronic states, 2 runs (84 to 89 atoms): 45 to 57 s each on 16 vCPUs (AMD EPYC).", "rev-vdW-DF2 force constants of an adsorbate by finite differences in our DFT code (89 atoms): 969 s on 16 vCPUs (Intel Xeon)."]}